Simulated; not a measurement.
{"material": "amorphous Sb₂₃Se₅₈Te₁₉", "family": "infrared chalcogenide glasses", "design": {"base": "Se", "second": "Te", "second_percent": 19, "third": "Sb", "third_percent": 23, "fourth": null, "fourth_percent": 0}, "nominal_atomic_percent": {"Sb": 23.0, "Se": 58.0, "Te": 19.0}, "method": "One cell of this glass. A learned potential (a NEP) made a melt of about 100 atoms at 1400 K. The DFT code then cooled it on r²SCAN+rVV10's own forces, from 1200 to 300 K at 14 K/ps under 0.3 GPa, at Γ, with large-core PAW datasets, a cutoff of 300 eV, a smearing of 0.15 eV, steps of 10 fs and a loose convergence of the electrons. It then relaxed the atoms and the volume at 0 K, with its usual datasets. One cell's values scatter about the glass's. The load was chosen to bring six trial glasses near their measured densities when a learned potential cooled them. So fast a quench leaves more disorder than a real glass has, and the composition may really crystallise or unmix. The DFT code calculated the cells in r²SCAN+rVV10 at Γ, without spin. A cell counts as relaxed if no force is over 0.15 eV/Å. A learned potential proposes how the ions follow a strain or a field, and directions in which it slides are pinned. That can leave one cell's modulus a fifth too high. The moduli are Voigt's averages, an upper bound. Neighbours are counted within 0.4 Å of the sum of their covalent radii but not across four-membered rings, and their means are over the atoms. The mean bond length averages each kind of bond's median. The formation energy is from the elements' crystals, in the same build and at the same cutoff but on their own k-meshes, with no correction. The electrons' responses are plain r²SCAN's. ε∞ and the Born charges are by perturbation theory, on a shifted 2×2×2 mesh. The spectrum is the DFT code's, of independent electrons on a 2×2×2 mesh, with the empty bands raised by HSE06's shift. Tauc's line is fitted where α is 100,000 to 400,000 per cm. The index is at 1550 nm, from that spectrum alone. The index leaves out the defects' absorption, below the Tauc gap or under 0.25 eV in r²SCAN. From that cut up to the foot of the range of Tauc's fit, or to 0.2 eV above the cut if that is higher, ε₂ is capped by a curve of Tauc's form, (1 − cut/E)², which is scaled to meet the spectrum there, so that ε₂ falls to zero with no step. That shape is a choice. The cut, and the share of ε₂ that the cap keeps, are the whole glass's. A nearly gapless cell's index can be a fifth from the others'. In plain r²SCAN this cell's gap is 0.87 eV at Γ, but 0.78 eV on the spectrum's mesh, so a gap at Γ overstates its band gap.", "check_against_measurements": "None of these values has been checked against measurements.", "atoms_in_the_cell": {"Sb": 24, "Se": 59, "Te": 19}, "density_g_per_cm3": 5.144, "youngs_modulus_gpa": null, "mean_coordination": 2.373, "mean_bond_length_angstrom": 2.611, "formation_energy_ev_per_atom": -0.075, "static_dielectric_constant": 26.639, "refractive_index": 3.394, "tauc_gap_ev": 1.047, "bulk_modulus_gpa": null, "shear_modulus_gpa": null, "electronic_dielectric_constant": 11.29, "hse06_gap_between_levels_at_gamma_ev": 1.209, "failures": [], "structure_relaxed_by_dft": {"cubic_cell_side_angstrom": 14.782, "positions_angstrom": {"Sb": [[3.81, 3.27, 13.771], [6.062, 11.835, 5.991], [2.938, 13.658, 9.972], [10.819, 13.73, 7.838], [0.202, 7.516, 7.617], [2.308, 3.714, 6.392], [6.408, 13.086, 1.773], [12.823, 10.819, 5.67], [0.273, 4.802, 12.389], [1.332, 14.065, 6.416], [14.344, 1.565, 10.126], [4.248, 0.795, 4.612], [2.398, 13.978, 1.647], [2.345, 5.001, 2.874], [12.449, 6.564, 3.698], [7.47, 3.392, 0.088], [8.528, 8.837, 5.93], [12.71, 1.019, 3.116], [6.966, 0.892, 11.384], [14.521, 0.031, 13.694], [12.55, 7.745, 10.881], [5.657, 10.986, 11.035], [11.584, 11.998, 11.306], [11.9, 2.548, 6.617]], "Se": [[5.93, 9.86, 4.359], [3.029, 8.44, 1.158], [7.037, 7.908, 7.976], [7.84, 1.394, 7.835], [9.333, 10.755, 10.585], [5.302, 4.765, 0.533], [6.792, 13.732, 4.291], [2.786, 9.664, 9.282], [9.311, 4.993, 8.637], [2.711, 0.707, 8.113], [10.159, 14.446, 10.778], [1.735, 11.949, 8.44], [12.357, 9.549, 12.627], [1.179, 2.413, 12.07], [4.105, 11.994, 1.547], [10.378, 0.95, 4.737], [3.575, 7.286, 3.12], [14.097, 12.189, 3.771], [10.508, 4.934, 2.861], [1.345, 5.574, 9.948], [3.978, 5.706, 8.017], [14.018, 9.201, 9.38], [13.922, 3.942, 8.124], [11.259, 0.748, 12.608], [9.352, 6.167, 12.487], [1.936, 8.224, 12.688], [14.372, 8.793, 5.36], [2.235, 5.489, 13.887], [10.857, 8.687, 7.333], [8.52, 11.246, 6.8], [6.935, 12.376, 12.923], [14.158, 12.314, 14.485], [0.105, 2.164, 1.634], [4.802, 2.074, 10.365], [3.245, 13.108, 4.933], [6.111, 1.276, 13.82], [1.596, 1.506, 4.815], [7.755, 2.293, 2.403], [14.422, 13.963, 11.173], [4.901, 4.091, 11.542], [12.827, 6.037, 7.782], [10.771, 10.202, 4.049], [2.315, 14.448, 13.876], [3.718, 11.573, 12.66], [5.445, 13.015, 9.412], [4.302, 0.96, 2.028], [12.35, 11.867, 8.7], [8.389, 3.096, 11.382], [4.177, 3.922, 4.548], [11.269, 1.725, 1.025], [0.838, 9.242, 1.452], [0.966, 5.453, 5.059], [13.191, 3.195, 4.461], [13.004, 0.349, 7.54], [3.508, 9.347, 6.836], [12.233, 2.576, 11.429], [7.213, 7.199, 11.887], [10.244, 12.892, 14.054], [10.598, 13.433, 5.175]], "Te": [[3.217, 7.155, 10.673], [9.746, 5.124, 6.112], [8.386, 10.505, 13.967], [6.182, 3.357, 7.722], [11.959, 8.903, 2.214], [6.47, 8.345, 13.992], [5.061, 7.355, 6.442], [7.088, 4.568, 5.329], [9.907, 8.464, 9.665], [13.553, 3.902, 0.375], [14.352, 6.298, 1.512], [12.003, 12.429, 1.051], [9.105, 0.427, 1.192], [1.559, 10.561, 11.712], [8.681, 6.327, 1.719], [9.771, 2.486, 9.291], [10.246, 7.488, 14.473], [7.379, 10.389, 2.035], [1.49, 11.039, 3.262]]}}, "notes_on_the_results": {"why_null": "Values of youngs_modulus_gpa, bulk_modulus_gpa and shear_modulus_gpa that aren't known to be sound are left out."}, "run_times": ["melt and quench on a learned NEP in LAMMPS, and an anneal on PET-MAD-S 1.6, of which only 4 hot melts are used here, 6 runs (98 to 102 atoms): 927 to 1,004 s each on 4 vCPUs (AMD EPYC).", "r²SCAN+rVV10 dynamics in the DFT code, for one of a quench's four stages, 16 runs (98 to 102 atoms): 187 to 276 s each on one H100.", "r²SCAN+rVV10 relaxation, 4 runs (98 to 102 atoms): 256 to 346 s each on 8 vCPUs (Intel Xeon).", "r²SCAN optical spectrum and HSE06 levels in the DFT code, 4 runs (98 to 102 atoms): 127 to 417 s each on 16 vCPUs (AMD EPYC, Intel Xeon).", "r²SCAN+rVV10 elastic constants in the DFT code, with the ions' moves proposed by the learned potential PET-MAD-S 1.6, 4 runs (98 to 102 atoms): 238 to 410 s each on 16 vCPUs (AMD EPYC, Intel Xeon).", "r²SCAN response to a field in the DFT code, 4 runs (98 to 102 atoms): 23 to 30 s each on one H100.", "r²SCAN+rVV10 force constants in the DFT code, along moves proposed by the learned potential PET-MAD-S 1.6, 4 runs (98 to 102 atoms): 159 to 229 s each on 16 vCPUs (AMD EPYC, Intel Xeon)."]}